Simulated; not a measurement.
{"formula": "CuMn2Ti3(PO4)6", "space_group": "P1", "property": "relaxed structure and formation energy", "method": {"name": "r²SCAN+U (U = 1.7 eV on Mn and 1.4 eV on Ti)", "program": "dft", "known_error": "On oxides and halides with a U in our tests, it missed measured formation enthalpies by 0.03 eV per atom and volumes by 1% on average. Its competing phases and elements may have used any of our builds. Put on one zero, their energies agreed within 0.13 meV per atom in nine of ten, but about one magnetic run in fifty ended in another state."}, "notes": ["A learned potential took the relaxation's first steps, and DFT finished it. No distortion of lower symmetry was looked for, except any that an order of spins or orbitals brings, so the crystal may be unstable against one.", "The hull is built from a list of measured and predicted phases of these elements, in the same method. Most of those were relaxed by a learned potential and then loosely by DFT, which in a few left the potential's cell as it was.", "The energies of the metals with a U, and of O₂, F₂ and Cl₂, each have a shift that is fitted to measured formation enthalpies.", "A label such as Mn1 counts that element's sites, in the structure's order.", "The formation energy is relative to fcc Cu, Mn's fitted energy, Ti's fitted energy, black P (measured enthalpies usually start from red P or else from white P, which lies higher) and O₂'s fitted energy.", "r²SCAN binds monovalent Cu in oxides too weakly against divalent Cu and the metal, by about 0.1 eV for each Cu atom in our test against measurement. So it makes Cu₂O unstable against CuO and Cu, though the real one is stable.", "r²SCAN+U can choose the wrong magnetic order, or give one to a crystal that really has none."], "caution": "Some of these results are doubtful; see the notes after them.", "values": {"formation_energy_eV_per_atom": -2.595, "energy_above_hull_meV_per_atom": 28, "band_gap_eV": 1.0, "gap_is_direct": false, "least_direct_gap_eV": 1.02, "density_g_per_cm3": 3.32, "volume_Å3_per_atom": 12.33, "magnetic_order": "ferrimagnetic", "kind_of_order_is_decided_in_this_method": false, "net_moment_μB_per_formula_unit": 9.0, "dimensions_of_bonding": 3, "is_polar": true, "nearest_neighbours_Å": {"P–O": 1.48, "Ti–O": 1.85, "Cu–O": 1.9, "Mn–O": 2.11}, "neighbours": {"Cu": "6 O at 1.90 to 2.28 Å [CuO₆ octahedron, uneven bonds, angles 77 to 107°]", "Mn1": "6 O at 2.11 to 2.30 Å", "Mn2": "6 O at 2.19 to 2.29 Å", "Ti1 and Ti2": "6 O at 1.85 to 2.04 Å [TiO₆ octahedron, angles 79 to 97°]", "Ti3": "6 O at 1.86 to 2.09 Å [TiO₆ octahedron, uneven bonds, angles 76 to 98°]", "P1, P2, P3, P4, P5 and P6": "4 O at 1.48 to 1.56 Å", "O1 and O24": "1 P at 1.51 to 1.52 Å, 1 Cu at 2.00 to 2.21 Å and 1 Mn at 2.13 to 2.21 Å", "O2, O11, O12, O15, O16, O18, O19, O20 and O21": "1 P at 1.53 to 1.56 Å and 1 Ti at 1.85 to 1.90 Å (P–O–Ti 152 to 158°)", "O3, O5, O6, O7, O9, O10, O13, O14 and O23": "1 P at 1.54 to 1.56 Å, 1 Ti at 1.99 to 2.09 Å and 1 Mn at 2.19 to 2.30 Å", "O4, O17 and O22": "1 P at 1.48 to 1.49 Å and 1 Cu at 1.90 to 2.00 Å (P–O–Cu 144 to 150°)", "O8": "1 P at 1.50 Å, 1 Mn at 2.11 Å and 1 Cu at 2.28 Å"}, "shortest_distances_of_other_pairs_Å": {"Cu–Mn": 2.94, "Mn–Ti": 3.04}, "lowest_mixture_of_other_formulas": [{"formula": "MnTi4(PO4)6", "space_group": "R-3", "share_of_atoms": 0.729, "formation_energy_eV_per_atom": -2.8, "structure_is_from": "the Materials Project"}, {"formula": "CuMn2(PO4)2", "space_group": "P-1", "share_of_atoms": 0.226, "formation_energy_eV_per_atom": -2.227, "structure_is_from": "OQMD"}, {"formula": "Cu3(PO4)2", "space_group": "P-1", "share_of_atoms": 0.045, "formation_energy_eV_per_atom": -1.758, "structure_is_from": "the Materials Project"}], "energy_above_that_mixture_meV_per_atom": 28}, "structure": {"cell": {"a": 8.507, "b": 8.524, "c": 8.535, "alpha": 90.73, "beta": 119.28, "gamma": 119.36}, "sites": [["Cu", "1a", 0, 0, 0], ["Mn", "1a", 0.2892, 0.8671, 0.1492], ["Mn", "1a", 0.2957, 0.3633, 0.6538], ["Ti", "1a", 0.003, 0.5063, 0.5082], ["Ti", "1a", 0.5832, 0.7177, 0.2967], ["Ti", "1a", 0.5917, 0.2149, 0.8017], ["P", "1a", 0.087, 0.9079, 0.6942], ["P", "1a", 0.0984, 0.4041, 0.9086], ["P", "1a", 0.5023, 0.8104, 0.6088], ["P", "1a", 0.5083, 0.3204, 0.4087], ["P", "1a", 0.7939, 0.6072, 0.11], ["P", "1a", 0.7998, 0.1077, 0.1955], ["O", "1a", 0.1067, 0.9102, 0.8817], ["O", "1a", 0.1097, 0.7505, 0.6425], ["O", "1a", 0.1289, 0.4382, 0.7436], ["O", "1a", 0.1307, 0.2519, 0.9613], ["O", "1a", 0.2675, 0.5994, 0.0722], ["O", "1a", 0.2699, 0.1013, 0.7144], ["O", "1a", 0.3004, 0.6166, 0.5671], ["O", "1a", 0.3535, 0.1336, 0.2492], ["O", "1a", 0.4716, 0.303, 0.57], ["O", "1a", 0.4788, 0.8101, 0.4164], ["O", "1a", 0.4923, 0.979, 0.6608], ["O", "1a", 0.4933, 0.4856, 0.3492], ["O", "1a", 0.6149, 0.9429, 0.2045], ["O", "1a", 0.6178, 0.445, 0.9156], ["O", "1a", 0.6708, 0.6705, 0.1476], ["O", "1a", 0.6796, 0.1706, 0.0342], ["O", "1a", 0.7, 0.8234, 0.7606], ["O", "1a", 0.7437, 0.3808, 0.4934], ["O", "1a", 0.8676, 0.8666, 0.5285], ["O", "1a", 0.87, 0.3545, 0.8478], ["O", "1a", 0.8817, 0.5271, 0.2668], ["O", "1a", 0.9288, 0.0567, 0.1628], ["O", "1a", 0.9607, 0.2686, 0.3912], ["O", "1a", 0.9847, 0.765, 0.1124]], "relaxed_in": "r²SCAN+U (U = 1.7 eV on Mn and 1.4 eV on Ti)", "before_relaxation": {"source": "a calculated one from the Materials Project", "space_group": "R3", "cell": {"a": 8.658, "c": 21.128}, "sites": [["Cu", "3a", 0, 0, 0], ["Mn", "3a", 0, 0, 0.1418], ["Mn", "3a", 0, 0, 0.6456], ["Ti", "3a", 0, 0, 0.2901], ["Ti", "3a", 0, 0, 0.5003], ["Ti", "3a", 0, 0, 0.7936], ["P", "9b", 0.0004, 0.7057, 0.8982], ["P", "9b", 0.002, 0.2943, 0.3963], ["O", "9b", 0.0003, 0.1887, 0.3364], ["O", "9b", 0.0006, 0.8126, 0.8382], ["O", "9b", 0.0121, 0.8324, 0.5645], ["O", "9b", 0.0153, 0.1937, 0.4549], ["O", "9b", 0.0232, 0.1923, 0.0712], ["O", "9b", 0.1306, 0.6709, 0.6256], ["O", "9b", 0.1692, 0.6851, 0.8906], ["O", "9b", 0.1735, 0.481, 0.3912]]}}, "notes_on_the_results": {"notes": ["The crystal's relaxation began in space group R3 with 36 atoms in the primitive cell, and didn't keep that symmetry.", "Through its 6 O, Cu shares a face with 1 Mn, and corners with 6 P. Through its 6 O, Mn1 shares faces with 1 Cu and 1 Ti, and corners with 6 P. Through its 6 O, Mn2 shares faces with 2 Ti, and corners with 6 P. Through its 6 O, each Ti shares a face with 1 Mn, and corners with 6 P. Through its 4 O, each P shares corners with 1 Cu, 2 Mn and 3 Ti.", "No other structure of this formula was found to lie lower.", "The magnetic order is undecided, since the lowest states are too close to rank with confidence.", "The starting structure's symmetry leaves electrons in a partly filled degenerate level, so strains that split it were tried too, and led to this state.", "Occupations of the d shells' natural orbitals, out of 1 for each spin, with U = 1.7 eV on Mn and 1.4 eV on Ti: Mn1, majority 1.00 × 2, 0.99 × 3 and minority 0.08, 0.07, 0.02 × 3; Mn2, majority 1.00 × 2, 0.99 × 3 and minority 0.07 × 2, 0.02 × 2, 0.01; Ti2, 0.28, 0.27, 0.18, 0.17, 0.14 in both spins; Ti1, 0.28, 0.27, 0.18, 0.17, 0.15 in both spins. Other sites are left out.", "The band gap is indirect, from the zone-boundary point k = (0.5, −0.5, 0) to the zone-boundary point k = (0, 0.5, −0.5). Both edges of the gap belong to the majority spin. The least direct gap within one spin lies at the zone-boundary point k = (0, 0.5, −0.5). Here k is in the reciprocal axes of the conventional cell.", "The crystal has moments on Cu, which has no U, and in our tests on such compounds the gap in r²SCAN+U was typically a third of HSE06's."]}, "run_times": {"relaxation_and_ground_state": ["The learned potential PET-OMat, first guess at the structure, which DFT may not use (36 atoms): 12 s on 4 vCPUs (Intel Xeon).", "r²SCAN+U single point, 12 runs (spin-polarised): from 31 s (36 atoms, 3×3×3 k-mesh) to 3.7 min (36 atoms, 6×6×6 k-mesh) on 16 vCPUs (AMD EPYC), summing to 17 min.", "r²SCAN+U search for the lowest filling of the orbitals (36 atoms, 9 k-points, spin-polarised, light settings): 2.9 min on 4 vCPUs (AMD EPYC).", "r²SCAN+U relaxation (36 atoms, 98 k-points, spin-polarised, 8 steps): 7.4 min on 16 vCPUs (AMD EPYC).", "r²SCAN+U single point, 25 runs (spin-polarised): from 33 s (36 atoms, 48 k-points, light settings) to 3.1 min (72 atoms, 54 k-points) on 16 vCPUs (AMD EPYC), summing to 33 min.", "r²SCAN+U relaxation, 3 runs (spin-polarised): from 2.5 min (72 atoms, 24 k-points, 8 steps) to 2.9 min (36 atoms, 48 k-points, 11 steps) on 16 vCPUs (AMD EPYC), summing to 8.2 min.", "r²SCAN+U single point with band energies, 2 runs (36 atoms, 108 k-points, spin-polarised): 2.6 min (bands at 61 k-points) and 2.9 min (bands at 121 k-points) on 16 vCPUs (AMD EPYC).", "Together these used 19 vCPU-hours."]}}